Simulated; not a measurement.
{"formula": "C12H18Cd3N12O2S4", "space_group": "P-1", "property": "refractive index and optical absorption", "method": {"name": "r²SCAN+rVV10 by independent particles, moved to HSE06's gap, without excitons, local fields, phonons or spin–orbit coupling", "program": "dft", "known_error": "In our tests on 54 crystals with direct gaps over 1.2 eV, it missed the refractive index measured below the gap by 3% on average, while Abbe numbers were about a quarter too high, and absorption near the edge was often only half the measured."}, "notes": ["Local fields would lower the index and the absorption most for light polarised perpendicular to its chains.", "The remaining notes are on the crystal's structure and ground state.", "The gap in r²SCAN+rVV10 is typically 20 to 30% too narrow, by our tests."], "values": {"refractive_index_at_long_wavelengths": 1.81, "electronic_permittivity": 3.27, "refractive_index_at_589_nm": 1.85, "refractive_index_at_589_nm_by_polarisation": {"at 29° from b": 1.76, "at 26° from c": 1.8, "at 31° from a": 1.98}, "birefringence_at_long_wavelengths": 0.194, "birefringence_at_589_nm": 0.216, "abbe_number": 28, "onset_of_direct_absorption_at_1_per_μm_eV": 4.72, "onset_above_band_gap_eV": 0.07, "onset_of_direct_absorption_at_10_per_μm_eV": 5.14, "direct_absorption_at_589_nm_per_μm": 0, "efficiency_of_an_ideal_solar_cell_0.5_μm_thick_by_direct_absorption_percent": 0.0}, "structure": {"cell": {"a": 6.778, "b": 9.329, "c": 9.623, "alpha": 88.89, "beta": 109.6, "gamma": 94.99}, "sites": [["Cd", "1a", 0, 0, 0], ["Cd", "2i", 0.494, 0.1872, 0.987], ["C", "2i", 0.044, 0.7661, 0.5896], ["C", "2i", 0.0563, 0.1523, 0.674], ["C", "2i", 0.1141, 0.5657, 0.8706], ["C", "2i", 0.181, 0.3448, 0.1476], ["C", "2i", 0.212, 0.5819, 0.2797], ["C", "2i", 0.2582, 0.9246, 0.4698], ["O", "2i", 0.3477, 0.9936, 0.0724], ["N", "2i", 0.0227, 0.2526, 0.0699], ["N", "2i", 0.0371, 0.93, 0.2476], ["N", "2i", 0.0803, 0.8446, 0.4682], ["N", "2i", 0.0967, 0.4604, 0.1872], ["N", "2i", 0.1626, 0.6895, 0.9409], ["N", "2i", 0.2365, 0.9775, 0.3395], ["H", "2i", 0.1543, 0.812, 0.6921], ["H", "2i", 0.1162, 0.2238, 0.4133], ["H", "2i", 0.158, 0.6819, 0.2263], ["H", "2i", 0.0683, 0.6526, 0.5824], ["H", "2i", 0.2237, 0.4941, 0.8571], ["H", "2i", 0.1906, 0.5742, 0.3872], ["H", "2i", 0.3777, 0.5773, 0.2952], ["H", "2i", 0.377, 1.0008, 0.1782], ["H", "2i", 0.3968, 0.9394, 0.567], ["S", "2i", 0.2941, 0.2529, 0.7242], ["S", "2i", 0.4469, 0.3356, 0.1971]], "relaxed_in": "r²SCAN+rVV10", "starting_structure": "a measured one from the Crystallography Open Database"}, "ground_state": {"method": "r²SCAN+rVV10", "program": "dft", "energy_above_hull_meV_per_atom": 223, "magnetic_order": "none"}, "notes_on_the_results": {"notes": ["Every transition is moved up by 0.85 eV, which makes the least direct gap 4.66 eV, as in HSE06. That is also its band gap.", "The transition across r²SCAN+rVV10's least direct gap, at Γ, is weak: its Kane energy 2|p|²/m is 0.34 eV, as a mean over polarisations. The first transition at that point whose mean Kane energy is 1 eV or more lies 0.53 eV higher.", "Some polarisation reaches 1 per μm at 4.66 eV, and at 4.89 eV all of them do, a spread of 0.22 eV. The first polarisation lies at 25° from b and the last at 26° from a, 86° apart.", "Up to 12 eV, the mean ε₂, smoothed, has peaks of 4.4 at 5.6 eV, 4.1 at 7.7 eV and 3.1 at 11.6 eV.", "The onsets share the error of HSE06's gap. In our tests on crystals other than halides to which it gave 4 to 6 eV, HSE06 missed 14 measured band gaps by 0.4 eV on average, nearly always too narrow, and 28 edges of absorption by as much, either way.", "The remaining notes are on the crystal's structure and ground state.", "Its volume ends 5% smaller than in the measured structure from which it began. The calculation leaves out thermal and zero-point expansion."]}, "run_times": {"this_property": ["HSE06 single point with band energies (51 atoms, 12 k-points, bands at 6 k-points): 90 s on 16 vCPUs (AMD EPYC).", "r²SCAN+rVV10 single point with independent-particle optics, 2 runs (51 atoms, 36 k-points): 38 s (1 k-point for the optics, 81 empty bands) and 12 min (132 empty bands) on 16 vCPUs (AMD EPYC).", "Together these used 3.7 vCPU-hours."]}}